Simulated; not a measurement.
{"formula": "YAgMgF6", "space_group": "P4_2nm", "property": "large polarons", "method": {"name": "r²SCAN, by Fröhlich's model and Feynman's solution of it, from the band masses, the Born charges and the vibrations at Γ", "program": "dft", "known_error": "In our tests on six simple semiconductors and halides, the electrons' coupling lay within 20% of the value that follows from measurements in five (listed by Devreese, arXiv:cond-mat/0004497) and was half of it in CuCl (whose measured phonon we took from memory), and holes, edges of d or f bands and compounds of Pb, Bi or Po weren't tested."}, "notes": ["Masses are in electron masses, at the polar phonons' energy from each band edge, and α is the Fröhlich coupling. The model leaves out short-range forces, which can trap a carrier whatever its α.", "The remaining notes are on the crystal's structure and ground state.", "r²SCAN puts Cu's and Ag's filled d levels too high, so such a compound's gap is typically 1 to 2 eV too narrow, and can close."], "caution": "Some of these results are doubtful; see the notes after them.", "structure": {"cell": {"a": 5.111, "c": 10.054}, "sites": [["Ag", "2a", 0, 0, 0], ["Y", "2a", 0, 0, 0.3283], ["Mg", "2a", 0, 0, 0.6669], ["F", "4c", 0.1736, 0.1736, 0.5092], ["F", "4c", 0.2011, 0.2011, 0.8031], ["F", "4c", 0.2267, 0.2267, 0.1856]], "relaxed_in": "r²SCAN", "starting_structure": "a calculated one from the Alexandria database"}, "values": {"electron_frohlich_coupling": 4.01, "electron_polaron_binding_meV": 201, "electron_polaron_mass_m_e": 1.6, "hole_frohlich_coupling": 16.1, "hole_polaron_binding_meV": null, "hole_polaron_mass_m_e": null, "mean_longitudinal_polar_phonon_meV": 47}, "ground_state": {"method": "r²SCAN", "program": "dft", "energy_above_hull_meV_per_atom": 92, "magnetic_order": "none"}, "notes_on_the_results": {"notes": ["ε∞ is 2.26 and ε₀ is 6.70, and 1/ε∞ − 1/ε₀, as a mean over directions, is 0.293. The longitudinal polar modes that screen most lie between 23 and 68 meV.", "Electrons, at Γ: the conductivity mass is 0.61, and α uses ⟨√m⟩² = 0.61. Summed over the polar modes, α is 4.01, and with a mean phonon of 47 meV the length √(ħ/2mω) is 11.5 Å. The polaron is bound by 201 meV, and its mass is 1.6.", "Holes, at R: the conductivity mass is 5.0, and α uses ⟨√m⟩² = 10, over 2 bands. Summed over the polar modes, α is 16.09, and with a mean phonon of 48 meV the length √(ħ/2mω) is 2.8 Å. The polaron is bound by 1460 meV, and its mass is 21000. With the band's anisotropy, the coupling is taken to add to the polaron's mass as α = 21.97 would in a round band. The bands' mixing, which is left out, would make the polaron heavier. By direction and band, the masses run from about 1.6 to 120 or more, so one mass stands for them only roughly. The polaron's binding and mass count as no value, since so strongly coupled a carrier may well trap itself and hop, which a large polaron's model doesn't describe.", "The lowest vibration at Γ, at 28 cm⁻¹, is too near zero to tell whether the crystal would distort."]}, "run_times": {"this_property": ["r²SCAN DFPT Γ-point phonons, permittivity and Born charges with their ground state (18 atoms, 75 k-points, further k-points of its own for the field's response): 54 s on 16 vCPUs (AMD EPYC).", "r²SCAN single point with band energies, 2 runs (18 atoms, 75 k-points): 15 s (bands at 56 k-points) and 17 s (bands at 49 k-points) on 16 vCPUs (Intel Xeon).", "Together these used 23 vCPU-minutes."]}}